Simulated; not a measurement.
{"formula": "Sc2HfGaC", "space_group": "P4/mmm", "property": "plasma frequency and Fermi velocity", "method": {"name": "r²SCAN", "program": "The DFT code and BoltzTraP2 26.3.1", "known_error": "In our tests on 28 metals, its plasma frequencies missed the measured ones by 13% in the median and were mostly too high, most of all in the magnets Fe and FeSn, at 1.7 and 2.6 times the measured."}, "notes": ["BoltzTraP2 interpolated the bands from 224 irreducible k-points. The sums over the Fermi surface are at 300 K, without spin–orbit coupling. The plasma frequency is Drude's, unscreened. All electrons are taken to have one mean free path λ, which isn't calculated. Correlations that make electrons heavier are left out."], "values": {"plasma_frequency_eV": 3.27, "rms_fermi_velocity_1e5_m_per_s": 4.45, "resistivity_times_mean_free_path_1e-16_ohm_m2": 20.5, "lowest_plasma_frequency_eV": 3.1, "highest_plasma_frequency_eV": 3.59, "resistivity_times_mean_free_path_along_best_axis_1e-16_ohm_m2": 17.1, "resistivity_times_mean_free_path_along_worst_axis_1e-16_ohm_m2": 22.8}, "structure": {"cell": {"a": 4.435, "c": 4.457}, "sites": [["Sc", "2e", 0, 0.5, 0.5], ["Hf", "1a", 0, 0, 0], ["Ga", "1c", 0.5, 0.5, 0], ["C", "1b", 0, 0, 0.5]], "relaxed_in": "r²SCAN", "starting_structure": "a calculated one from the Alexandria database"}, "ground_state": {"method": "r²SCAN", "program": "dft", "energy_above_hull_meV_per_atom": 65, "magnetic_order": "none"}, "notes_on_the_results": {"notes": ["The plasma frequency is 3.10 eV in the ab plane and 3.59 along c, with a root mean square of 3.27. On their own k-mesh, these sums have 0.36 states per eV and atom at the Fermi level.", "The resistivity times λ is 22.8 × 10⁻¹⁶ Ω m² in the ab plane and 17.1 along c, with a harmonic mean of 20.5."]}, "run_times": {"this_property": ["r²SCAN single point with band energies, 3 runs (5 atoms, 490 k-points): from 13 s (bands at 320 k-points) to 15 s (bands at 100 k-points) on 4 vCPUs (AMD EPYC), summing to 42 s.", "BoltzTraP2, band interpolation and Boltzmann transport, 2 runs (5 atoms, 2 bands): 3 s (100 irreducible k-points) and 4 s (224 irreducible k-points) on 4 vCPUs (AMD EPYC).", "Together these used 3.3 vCPU-minutes."]}}